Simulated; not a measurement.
{"formula": "Zr3NiIr2Ga2Al", "space_group": "Amm2", "property": "electric field gradients and quadrupole couplings", "method": {"name": "r²SCAN", "program": "our DFT code", "known_error": "These runs use's own PAW data, which differ from the ground state's."}, "notes": ["The gradients are for atoms at rest. Vzz is the tensor's principal value of largest size. A coupling is the size of eQVzz/h, for the isotope's tabulated quadrupole moment Q (Stone, IAEA, INDC(NDS)-0833, 2021). A site's number counts its element's sites in the structure's order.", "Spin–orbit coupling is left out, which can move the gradients at and beside Ir. In our tests it moved some heavy elements' by next to nothing, and Bi's in Bi₂Se₃ by over half."], "caution": "Some of these results are doubtful; see the notes after them.", "values": {"sites": {"Zr1": {"Vzz_1e21_V_per_m2": 5.95, "asymmetry": 0.21, "isotope": "91Zr", "quadrupole_coupling_size_MHz": 25.3, "highest_NQR_line_MHz": 7.53}, "Zr2": {"Vzz_1e21_V_per_m2": 6.79, "asymmetry": 0.08, "isotope": "91Zr", "quadrupole_coupling_size_MHz": 28.9, "highest_NQR_line_MHz": 8.65}, "Ni": {"Vzz_1e21_V_per_m2": 3.09, "asymmetry": 0.4, "isotope": "61Ni", "quadrupole_coupling_size_MHz": 12.1, "highest_NQR_line_MHz": 6.21}, "Ir": {"Vzz_1e21_V_per_m2": 42.4, "asymmetry": 0.15, "Vzz_axis": "along a", "isotope": "191Ir", "quadrupole_coupling_size_MHz": 837, "highest_NQR_line_MHz": 420}, "Ga": {"Vzz_1e21_V_per_m2": 2.87, "asymmetry": 0.96, "isotope": "69Ga", "quadrupole_coupling_size_MHz": 11.9, "highest_NQR_line_MHz": 6.79}, "Al": {"Vzz_1e21_V_per_m2": -0.86, "asymmetry": 0.93, "isotope": "27Al", "quadrupole_coupling_size_MHz": 3.03, "highest_NQR_line_MHz": 0.811}}}, "structure": {"cell": {"a": 3.428, "b": 12.371, "c": 7.088}, "sites": [["Zr", "2a", 0, 0, 0], ["Zr", "4d", 0, 0.2013, 0.4032], ["Ni", "2a", 0, 0, 0.6028], ["Ir", "4e", 0.5, 0.1646, 0.106], ["Ga", "4e", 0.5, 0.1267, 0.7269], ["Al", "2b", 0.5, 0, 0.3535]], "relaxed_in": "r²SCAN", "starting_structure": "a calculated one from the Open Quantum Materials Database"}, "ground_state": {"method": "r²SCAN", "program": "our DFT code", "energy_above_hull_meV_per_atom": 9, "magnetic_order": "none"}, "notes_on_the_results": {"notes": ["By Löwdin's projections in our DFT code, Ir's d orbitals hold 8.02 electrons, and dxy + dx²−y² − (dxz + dyz)/2 − dz² is +0.02, with z along the axis of Vzz. These counts move charge from anions to cations, so they compare only between sites with like neighbours, and to about 0.03 electron. A positive imbalance makes Vzz more positive, but uneven p orbitals, which aren't counted, often outweigh it.", "The gradient at Ir is less sure than the known error says.", "The gradient at Ni is less sure than the known error says. In our repeats of gradients over 0.3 × 10²¹ V/m² that passed our other checks, our DFT code's and VASP's sizes differed by over a quarter at 17 of 48 sites of Ni, against 4% of the sites of most other elements.", "At Zr1, Zr2, Ni, Ga and Al, a coarser mesh of k-points may change the gradient by up to a quarter, or by 0.04 × 10²¹ V/m² where it is small.", "Where the asymmetry is near 1, Vzz's sign and axis say little."]}, "run_times": {"this_property": ["Our DFT code, r²SCAN single point with electric field gradients (9 atoms, 2,688 k-points): 2.0 min on 4 vCPUs (Intel Xeon).", "Our DFT code, r²SCAN single point with electric field gradients on a coarser k-mesh as a check (9 atoms, 1,344 k-points): 49 s on 4 vCPUs (Intel Xeon).", "Our DFT code, r²SCAN single point (9 atoms, 600 k-points): 60 s on 4 vCPUs (AMD EPYC).", "Together these used 15 vCPU-minutes."]}}